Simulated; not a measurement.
{"formula": "K5Ti2F12", "space_group": "P1", "property": "relaxed structure and formation energy", "method": {"name": "r²SCAN+U (U = 1.4 eV on Ti)", "program": "dft", "known_error": "On oxides and halides with a U in our tests, it missed measured formation enthalpies by 0.03 eV per atom and volumes by 1% on average. Its competing phases and elements may have used any of our builds. Put on one zero, their energies agreed within 0.13 meV per atom in nine of ten, but about one magnetic run in fifty ended in another state."}, "notes": ["The hull is built from a list of measured and predicted phases of these elements, in the same method. Most of those were relaxed by a learned potential and then loosely by DFT, which in a few left the potential's cell as it was.", "The energies of the metals with a U, and of O₂, F₂ and Cl₂, each have a shift that is fitted to measured formation enthalpies.", "In our tests on fluorides of Cr and Co, the method favoured the metal's higher valence by about 0.2 eV per metal atom, which bears on the energy above the hull.", "A label such as K1 counts that element's sites, in the structure's order.", "The formation energy is relative to bcc K, Ti's fitted energy and F₂'s fitted energy.", "Our list of phases has no other structure of this formula, so none was compared.", "In our tests on five chlorides and bromides, the gap in r²SCAN with a U was up to 1.5 eV too narrow. We have tested no fluoride, whose gap may be several eV too narrow.", "r²SCAN+U can choose the wrong magnetic order, or give one to a crystal that really has none.", "A U can give moments to a compound with one d electron that really has none, as it does the metal SrVO₃, and VO₂, whose ions really pair."], "caution": "Some of these results are doubtful; see the notes after them.", "values": {"formation_energy_eV_per_atom": -3.395, "energy_above_hull_meV_per_atom": 38, "band_gap_eV": 0.2, "gap_is_direct": true, "least_direct_gap_eV": 0.2, "density_g_per_cm3": 2.55, "volume_Å3_per_atom": 17.82, "magnetic_order": "ferromagnetic", "kind_of_order_is_decided_in_this_method": false, "net_moment_μB_per_formula_unit": 1.0, "dimensions_of_bonding": 3, "is_polar": true, "nearest_neighbours_Å": {"Ti–F": 1.86, "K–F": 2.56}, "neighbours": {"K1": "6 F (5 at 2.59 to 2.68 and 1 at 3.01 Å)", "K2": "8 F at 2.60 to 3.17 Å [1 more F at 3.59 Å]", "K3 and K4": "6 F at 2.56 to 2.83 Å", "K5": "9 F at 2.60 to 3.40 Å [2 more F at 3.93 to 3.94 Å]", "Ti1": "6 F at 1.86 to 1.90 Å [TiF₆ octahedron, angles 86 to 94°]", "Ti2": "6 F at 1.95 to 2.02 Å [TiF₆ octahedron, angles 85 to 96°]", "F1, F5, F6 and F8": "1 Ti at 1.86 to 1.95 Å and 2 K at 2.56 to 2.87 Å", "F2": "1 Ti at 1.90 Å and 4 K at 2.83 to 3.03 Å", "F3 and F4": "1 Ti at 1.88 to 2.02 Å and 4 K (3 at 2.60 to 2.77 and 1 at 3.34 to 3.40 Å)", "F7, F9, F10 and F12": "1 Ti at 1.98 to 2.01 Å and 3 K at 2.58 to 2.69 Å", "F11": "1 Ti at 1.89 Å and 3 K (1 at 2.60, 1 at 2.65 and 1 at 3.17 Å)"}, "shortest_distances_of_other_pairs_Å": {"K–Ti": 3.49, "K–K": 3.52}, "lowest_mixture_of_other_formulas": [{"formula": "K3TiF6", "space_group": "P2_1/c", "share_of_atoms": 0.526, "formation_energy_eV_per_atom": -3.361, "structure_is_by_analogy": true}, {"formula": "K2TiF6", "space_group": "P-3m1", "share_of_atoms": 0.474, "formation_energy_eV_per_atom": -3.513, "structure_is_from": "the Materials Project"}], "energy_above_that_mixture_meV_per_atom": 38}, "structure": {"cell": {"a": 5.948, "b": 6.892, "c": 8.619, "alpha": 93.61, "beta": 89.11, "gamma": 106.21}, "sites": [["K", "1a", 0, 0, 0], ["K", "1a", 0.0916, 0.2014, 0.4505], ["K", "1a", 0.2488, 0.5769, 0.1615], ["K", "1a", 0.5457, 0.1891, 0.7278], ["K", "1a", 0.7165, 0.7059, 0.439], ["Ti", "1a", 0.1819, 0.6513, 0.6935], ["Ti", "1a", 0.5529, 0.1123, 0.2286], ["F", "1a", 0.1078, 0.6732, 0.9032], ["F", "1a", 0.1088, 0.8989, 0.667], ["F", "1a", 0.2163, 0.9482, 0.2542], ["F", "1a", 0.237, 0.6184, 0.4797], ["F", "1a", 0.2425, 0.4014, 0.7234], ["F", "1a", 0.4662, 0.1543, 0.0191], ["F", "1a", 0.4765, 0.3648, 0.3032], ["F", "1a", 0.4956, 0.79, 0.7238], ["F", "1a", 0.6406, 0.8581, 0.1738], ["F", "1a", 0.6356, 0.0716, 0.4437], ["F", "1a", 0.8691, 0.5051, 0.6472], ["F", "1a", 0.8902, 0.267, 0.1975]], "relaxed_in": "r²SCAN+U (U = 1.4 eV on Ti)", "before_relaxation": {"source": "a calculated one from the Alexandria database", "space_group": "P1", "cell": {"a": 6.06, "b": 7.01, "c": 8.7, "alpha": 93.63, "beta": 90.35, "gamma": 106.53}, "sites": [["K", "1a", 0, 0, 0], ["K", "1a", 0.1072, 0.2143, 0.4745], ["K", "1a", 0.253, 0.5868, 0.1809], ["K", "1a", 0.5519, 0.1985, 0.7457], ["K", "1a", 0.7116, 0.7151, 0.4801], ["Ti", "1a", 0.1879, 0.6559, 0.7153], ["Ti", "1a", 0.5686, 0.1245, 0.2431], ["F", "1a", 0.1035, 0.6759, 0.9269], ["F", "1a", 0.1063, 0.9059, 0.683], ["F", "1a", 0.2454, 0.9726, 0.2669], ["F", "1a", 0.2493, 0.6205, 0.4961], ["F", "1a", 0.2569, 0.4054, 0.7489], ["F", "1a", 0.4849, 0.1609, 0.0372], ["F", "1a", 0.4999, 0.3704, 0.3145], ["F", "1a", 0.5024, 0.8055, 0.7475], ["F", "1a", 0.6466, 0.876, 0.1903], ["F", "1a", 0.6496, 0.0887, 0.4543], ["F", "1a", 0.8763, 0.5008, 0.6625], ["F", "1a", 0.8935, 0.2685, 0.2103]]}}, "notes_on_the_results": {"notes": ["DFT reaches this structure both by itself and after a learned potential has taken the relaxation's first steps. No distortion of lower symmetry was looked for, except any that an order of spins or orbitals brings, so the crystal may be unstable against one.", "The lowest orders that were compared lie within 1 meV per magnetic atom of each other, so in this method the crystal would order only below about 10 K, if at all, unless other pairs of spins couple more strongly.", "The magnetic order is undecided, since the lowest states are too close to rank with confidence.", "Occupations of the d shells' natural orbitals, out of 1 for each spin, with U = 1.4 eV on Ti: Ti1, 0.26, 0.25, 0.16 × 2, 0.15 in both spins; Ti2, majority 0.99, 0.19, 0.17, 0.10 × 2 and minority 0.18, 0.17, 0.09 × 2, 0.07.", "The electrons with a U may settle in several states, and this is the lowest that a search found in this cell.", "The band gap is direct, at the zone-boundary point k = (0, 0.5, −0.5). Both edges of the gap belong to the majority spin. The conduction bands are as low at Γ, to within 0.01 eV. Here k is in the reciprocal axes of the conventional cell."]}, "run_times": {"relaxation_and_ground_state": ["The learned potential PET-MAD, first guess at the structure, which DFT may not use (19 atoms): 15 s on 4 vCPUs (AMD EPYC).", "r²SCAN+U single point, 22 runs: from 6 s (19 atoms, 48 k-points, light settings) to 2.6 min (19 atoms, 144 k-points, spin-polarised) on 16 vCPUs, summing to 18 min.", "r²SCAN+U single point, 2 runs (19 atoms, 18 k-points, spin-polarised, light settings): 19 to 25 s each on 4 vCPUs (Intel Xeon).", "r²SCAN+U search for the lowest filling of the orbitals, 3 runs (19 atoms, 8 k-points, spin-polarised, light settings): 27 s to 11 min each on 4 vCPUs (Intel Xeon), summing to 19 min.", "r²SCAN+U relaxation, 2 runs (19 atoms, spin-polarised): 94 s (48 k-points, 13 steps) and 5.1 min (120 k-points, 14 steps) on 16 vCPUs (Intel Xeon).", "r²SCAN+U single point with band energies, 2 runs (19 atoms, 144 k-points, spin-polarised): 31 s (bands at 51 k-points) and 2.9 min (bands at 200 k-points) on 16 vCPUs.", "Together these used 8.9 vCPU-hours."]}}